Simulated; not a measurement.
{"formula": "Mg3Ag2Au", "space_group": "P-3m1", "property": "optical response and colour of a metal", "method": {"name": "r²SCAN", "program": "dft", "known_error": "In our tests on 21 metals, its reflectance near 633 nm missed the measured one by 4 percentage points in the median, but by 19 to 28 in copper, TiN and AuAl₂, and in an earlier test by 38 in VN."}, "notes": ["The spectrum is that of independent particles, without local fields or spin–orbit coupling. The free electrons' damping isn't calculated, but taken as 0.1 eV. The transitions between bands are smeared by 0.1 eV, and their lifetimes, which would smooth peaks and dips, are left out.", "A reflectance is a flat surface's at normal incidence, and the colour is that of its mirror reflection in daylight. They and ε are means over polarisations. The film is free-standing and has that mean ε, and the sunlight is AM1.5G. The sphere is far smaller than the wavelength, and a value for a range is a mean over photon energy. The dip is the lowest clear local minimum from 390 to 750 nm, and its place is only rough.", "r²SCAN puts the filled d bands of Ag too high, so any transitions from them begin too low, in a true metal by some tenths of an eV.", "The lowest plasmon is taken as the first energy at which ε₁ rises through zero with an ε₂ under 2, or under 5 if that zero is sharp. The strongest peak of energy loss can lie far higher."], "structure": {"cell": {"a": 4.652, "c": 11.381}, "sites": [["Mg", "2c", 0, 0, 0.2472], ["Mg", "2d", "1/3", "2/3", 0.0847], ["Mg", "2d", "1/3", "2/3", 0.5877], ["Ag", "1a", 0, 0, 0], ["Ag", "1b", 0, 0, 0.5], ["Ag", "2d", "1/3", "2/3", 0.3382], ["Au", "2d", "1/3", "2/3", 0.8362]], "relaxed_in": "r²SCAN", "starting_structure": "a calculated one from the Alexandria database"}, "values": {"unscreened_plasma_energy_of_free_electrons_eV": 7.94, "least_unscreened_plasma_energy_over_polarisations_eV": 7.74, "polarisation_of_plasmon_and_onset": "none, as they are those of the mean ε", "lowest_plasmon_eV": 7.92, "interband_onset_eV": null, "reflectance_percent": {"450 nm": 84, "550 nm": 81, "633 nm": 72, "650 nm": 71}, "permittivity_at_633_nm": {"ε1": -16, "ε2": 21}, "dip_in_reflectance": {"wavelength_nm": 660, "reflectance_percent": 71}, "interband_ε2": {"0.5 eV": 33, "0.75 eV": 15, "1 eV": 20, "1.25 eV": 16, "1.5 eV": 17, "2 eV": 20, "3 eV": 3.5, "5 eV": 3.2}, "plasmonic_quality_−ε1/ε2_at_633_nm": 0.78, "colour_CIELAB": {"L*": 91, "a*": -4, "b*": -3, "C*": 5}, "sunlight_absorbed_by_an_opaque_piece_percent": 17, "daylight_through_a_10_nm_film_percent": 20, "width_of_hyperbolic_range_eV": 0.0, "absorption_of_a_small_sphere_in_water_um2_per_um3": {"400 to 700 nm": 10, "700 to 1350 nm": 2.8}, "mean_interband_ε2_from_800_to_2500_nm": 18}, "ground_state": {"method": "r²SCAN", "program": "dft", "energy_above_hull_meV_per_atom": 0, "magnetic_order": "none"}, "notes_on_the_results": {"notes": ["The free electrons' plasma energy is 7.94 eV (8.0 across c and 7.7 along c). With the transitions between bands, the lowest plasmon lies at 7.92 eV, where the mean ε₁ rises through zero and ε₂, with the free electrons' part, is 1.4. By axis, the lowest plasmons are: 7.92 eV across c and 7.90 eV along c.", "Up to 8 eV, the mean ε₂ of the transitions between bands has local peaks of 20 at 2.0 eV and 3.7 at 4.8 eV. It is already over 1 at 0.3 eV, the lowest energy that is looked at, so no onset is given. A clear window, in which it stays under 1 just above the plasmon, is looked for only where the plasmon lies under 5 eV.", "Between 0.5 and 5 eV, a small sphere of it in water absorbs with its most prominent peak at 3.94 eV, where its cross-section for each volume is 245 μm² per μm³ and ε is −3.6 + 1.7i. The sphere's plasmon needs ε₁ near −3.5 and a small ε₂."]}, "run_times": {"this_property": ["r²SCAN single point with independent-particle optics (12 atoms, 400 k-points, 153 bands, k·p interpolation between the k-points): 2.2 min on 4 vCPUs (AMD EPYC)."]}}